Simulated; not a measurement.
{"formula": "MgHg3Cl8", "space_group": "R-3m", "property": "relaxed structure and formation energy", "method": {"name": "r²SCAN+rVV10", "program": "dft", "known_error": "On layered crystals in our tests, it missed measured formation enthalpies by 0.08 eV per atom and volumes by 1.9% on average. Its competing phases and elements may have used any of our builds. Put on one zero, their energies agreed within 0.13 meV per atom in nine of ten, but about one magnetic run in fifty ended in another state."}, "notes": ["The values with spin–orbit coupling rest on a further run, with no atom moved. All the others leave it out.", "The hull is built from a list of measured and predicted phases of these elements, in the same method. Most of those were relaxed by a learned potential and then loosely by DFT, which in a few left the potential's cell as it was.", "A label such as Cl1 counts that element's sites, in the structure's order.", "The formation energy is relative to hcp Mg, solid Hg and Cl₂ molecules.", "Our list of phases has no other structure of this formula, so none was compared.", "The gap of a halide in r²SCAN+rVV10 is typically 25 to 35% too narrow, by our tests."], "structure": {"cell": {"a": 7.678, "c": 17.433}, "sites": [["Mg", "3a", 0, 0, 0], ["Hg", "9e", 0.5, 0, 0], ["Cl", "6c", 0, 0, 0.2496], ["Cl", "18h", 0.1571, 0.8429, 0.082]], "relaxed_in": "r²SCAN+rVV10", "before_relaxation": {"source": "a calculated one from the Alexandria database", "space_group": "C2/m", "cell": {"a": 13.83, "b": 7.695, "c": 7.699, "beta": 123.31}, "sites": [["Mg", "2a", 0, 0, 0], ["Hg", "2b", 0, 0.5, 0], ["Hg", "4e", 0.25, 0.25, 0], ["Cl", "4i", 0.2228, 0, 0.2195], ["Cl", "4i", 0.256, 0, 0.7711], ["Cl", "8j", 0.0056, 0.2391, 0.7764]]}}, "values": {"formation_energy_eV_per_atom": -1.159, "energy_above_hull_meV_per_atom": 32, "cohesive_energy_eV_per_atom": 2.37, "band_gap_eV": 2.56, "gap_is_direct": true, "least_direct_gap_eV": 2.56, "density_g_per_cm3": 5.09, "volume_Å3_per_atom": 24.72, "magnetic_order": "none", "formation_energy_with_spin_orbit_eV_per_atom": -1.15, "band_gap_with_spin_orbit_eV": 2.51, "least_direct_gap_with_spin_orbit_eV": 2.51, "dimensions_of_bonding": 2, "is_polar": false, "nearest_neighbours_Å": {"Mg–Cl": 2.53, "Hg–Cl": 2.65}, "neighbours": {"Mg": "6 Cl at 2.53 Å [MgCl₆ octahedron]", "Hg": "6 Cl (2 at 2.65 and 4 at 2.69 Å) [HgCl₆ octahedron, angles 82 to 98°]", "Cl1": "3 Hg at 2.65 Å", "Cl2": "1 Mg at 2.53 Å and 2 Hg at 2.69 Å"}, "shortest_distances_of_other_pairs_Å": {"Mg–Hg": 3.84, "Hg–Hg": 3.84}, "lowest_mixture_of_other_formulas": [{"formula": "HgCl2", "space_group": "Pnma", "share_of_atoms": 0.75, "formation_energy_eV_per_atom": -0.845, "structure_is_from": "the Materials Project"}, {"formula": "MgCl2", "space_group": "R-3m", "share_of_atoms": 0.25, "formation_energy_eV_per_atom": -2.229, "structure_is_from": "the Materials Project"}], "energy_above_that_mixture_meV_per_atom": 32}, "notes_on_the_results": {"notes": ["DFT reaches this structure both by itself and after a learned potential has taken the relaxation's first steps. No distortion of lower symmetry was looked for, except any that an order of spins or orbitals brings, so the crystal may be unstable against one.", "The crystal's relaxation began in space group C2/m with 12 atoms in the primitive cell, and ended within 0.03 Å of the higher symmetry of space group R-3m.", "Through its 6 Cl, Mg shares edges with 6 Hg. Through its 6 Cl, Hg shares edges with 2 Mg and 4 Hg.", "The strongest bonds, judged by their lengths, form layers, and the shortest contact between those is Cl–Cl at 3.59 Å.", "No moments survive from a start with parallel spins.", "The band gap is direct, at Γ."]}, "run_times": {"relaxation_and_ground_state": ["The learned potential PET-MAD, first guess at the structure, which DFT may not use (12 atoms): 13 s on 4 vCPUs (Intel Xeon).", "r²SCAN+rVV10 single point, 3 runs (12 atoms): from 12 s (24 k-points) to 23 s (3×3×3 k-mesh, spin-polarised) on 4 vCPUs (Intel Xeon), summing to 58 s.", "r²SCAN+rVV10 relaxation, 3 runs (12 atoms): from 7 s (24 k-points, 5 steps) to 16 s (3×3×3 k-mesh, 11 steps) on 16 vCPUs (Intel Xeon), summing to 36 s.", "r²SCAN+rVV10 relaxation (12 atoms, 16 k-points, 7 steps): 18 s on 4 vCPUs (Intel Xeon).", "r²SCAN+rVV10 single point with band energies (12 atoms, 36 k-points, bands at 77 k-points): 9 s on 16 vCPUs (Intel Xeon).", "r²SCAN+rVV10 single point with band energies (12 atoms, 36 k-points, bands at 5 k-points): 19 s on 4 vCPUs (Intel Xeon).", "r²SCAN+rVV10+SOC single point with band energies (12 atoms, 24 k-points, bands at 10 k-points): 18 s on 16 vCPUs (Intel Xeon).", "Together these used 24 vCPU-minutes."]}}